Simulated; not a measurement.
{"formula": "K4Zn3PdF12", "space_group": "Im-3m", "property": "magnetic ordering temperature, exchange couplings and magnons", "method": {"name": "r²SCAN fit to collinear orders' energies, with a classical Monte Carlo", "program": "The DFT code and UppASD 6.0.2", "known_error": "On insulators in our tests, it came within a quarter of the measured ordering temperature for 8 of 17, and was mostly too high."}, "notes": ["These values belong to the calculated collinear order, which may well not be the real one, and another order would have others.", "The couplings are from the energies of collinear orders, with the relaxed crystal held. 4 runs were made, in cells of up to 40 atoms. The k-meshes have 18 to 27 points.", "They are fitted to E = −Σ J e·e over pairs of unit vectors, so a positive J favours parallel spins. There are 2 couplings, out to 8.2 Å, which take in those of longer bonds. They have as many terms as there are energies, so nothing tests the fit.", "The model leaves out anisotropy, which can hold a collinear order against a small gain.", "The Curie–Weiss temperature is much rougher than an ordering temperature, and can have the wrong sign where couplings compete.", "A coupling's neighbours are the number of such pairs that an atom of its first site has, on average.", "With the same couplings, quantum spins S would have mean-field and Curie–Weiss temperatures (S + 1)/S times as large as these classical ones.", "The remaining notes are on the crystal's structure and ground state.", "r²SCAN can choose the wrong magnetic order, or give one to a crystal that really has none."], "caution": "Some of these results are doubtful; see the notes after them.", "structure": {"cell": {"a": 8.215}, "sites": [["K", "8c", 0.25, 0.25, 0.25], ["Zn", "6b", 0, 0.5, 0.5], ["Pd", "2a", 0, 0, 0], ["F", "12d", 0.25, 0, 0.5], ["F", "12e", 0.2605, 0, 0]], "relaxed_in": "r²SCAN", "starting_structure": "a calculated one from the Alexandria database"}, "values": {"neel_temperature_K": null, "mean_field_temperature_K": null, "curie_weiss_temperature_K": -4.3, "model_keeps_the_order": false, "magnon_bandwidth_meV": null, "mean_spins_with_what_they_induce_μB": {"Pd": 2.0}, "chief_couplings": [{"pair": "Pd–Pd", "distance_Å": 7.11, "neighbours": 8, "spins": "half opposed", "J_meV": -0.08}, {"pair": "Pd–Pd", "distance_Å": 8.21, "neighbours": 6, "spins": "67% opposed", "J_meV": -0.07}]}, "ground_state": {"method": "r²SCAN", "program": "dft", "energy_above_hull_meV_per_atom": 13, "magnetic_order": "antiferromagnetic"}, "notes_on_the_results": {"notes": ["All of one atom's couplings add up to: Pd +0.15 meV. In such a sum each counts as positive where it favours this order. In the model, parallel spins lie 0.63 meV per spin above this order, with the structure held.", "Cooled in UppASD, the model ends in another collinear order, 0.15 meV per spin below this order. That gain is 66.7% of the cooled state's energy. In that state the Pd–Pd pairs at 7.11 Å that are opposed in this order have a mean cosine of 0.00, and the Pd–Pd pairs at 7.11 Å that are parallel in this order have a mean cosine of 0.00.", "In a classical Monte Carlo (UppASD) the cooled state orders at 1.1 K, against 1.7 K in mean field. Since that state isn't the collinear order that was calculated, neither of its temperatures is given as a value. The order's stiffness depends on distant couplings, which stand in for all longer ones, so the Monte Carlo's figure is rough.", "The remaining notes are on the crystal's structure and ground state.", "The spins lie 7.1 Å or more apart and hardly couple, so they would be paramagnetic at all but the lowest temperatures.", "Without a U, the gap in r²SCAN of a compound with moments on an open d shell can be several times too narrow."]}, "run_times": {"this_property": ["r²SCAN single point, 2 runs (40 atoms, 18 k-points, spin-polarised): 14 s each on 16 vCPUs (Intel Xeon).", "r²SCAN single point, 2 runs (40 atoms, 3×3×3 k-mesh, spin-polarised): 26 s each on 4 vCPUs (Intel Xeon).", "UppASD, classical Heisenberg Monte Carlo temperature scan with the model's ground state (2 spins and 14 couplings per cell, supercells of some thousands of spins): 26 s on 16 vCPUs (Intel Xeon).", "Together these used 18 vCPU-minutes."]}}